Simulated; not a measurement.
{"formula": "Ni2Zn3In", "space_group": "P6/mmm", "property": "plasma frequency and Fermi velocity", "method": {"name": "r²SCAN", "program": "The DFT code and BoltzTraP2 26.3.1", "known_error": "In our tests on 28 metals, its plasma frequencies missed the measured ones by 13% in the median and were mostly too high, most of all in the magnets Fe and FeSn, at 1.7 and 2.6 times the measured."}, "notes": ["BoltzTraP2 interpolated the bands from 216 irreducible k-points. The sums over the Fermi surface are at 300 K, without spin–orbit coupling. The plasma frequency is Drude's, unscreened. All electrons are taken to have one mean free path λ, which isn't calculated. Correlations that make electrons heavier are left out."], "structure": {"cell": {"a": 4.897, "c": 4.097}, "sites": [["Ni", "2c", "1/3", "2/3", 0], ["Zn", "3g", 0.5, 0, 0.5], ["In", "1a", 0, 0, 0]], "relaxed_in": "r²SCAN", "starting_structure": "a calculated one from the Alexandria database"}, "values": {"plasma_frequency_eV": 6.2, "rms_fermi_velocity_1e5_m_per_s": 6.61, "resistivity_times_mean_free_path_1e-16_ohm_m2": 9.23, "lowest_plasma_frequency_eV": 5.52, "highest_plasma_frequency_eV": 7.37, "resistivity_times_mean_free_path_along_best_axis_1e-16_ohm_m2": 7.31, "resistivity_times_mean_free_path_along_worst_axis_1e-16_ohm_m2": 10.6}, "ground_state": {"method": "r²SCAN", "program": "dft", "energy_above_hull_meV_per_atom": 88, "magnetic_order": "none"}, "notes_on_the_results": {"notes": ["The plasma frequency is 5.52 eV in the ab plane and 7.37 along c, with a root mean square of 6.20. On their own k-mesh, these sums have 0.48 states per eV and atom at the Fermi level.", "The resistivity times λ is 10.6 × 10⁻¹⁶ Ω m² in the ab plane and 7.31 along c, with a harmonic mean of 9.23."]}, "run_times": {"this_property": ["r²SCAN single point with band energies, 3 runs (6 atoms, 640 k-points): from 10 s (bands at 84 k-points) to 24 s (bands at 320 k-points) on 4 vCPUs (AMD EPYC), summing to 45 s.", "BoltzTraP2, band interpolation and Boltzmann transport, 2 runs (6 atoms, 6 bands): 10 s (84 irreducible k-points) and 11 s (216 irreducible k-points) on 4 vCPUs (AMD EPYC).", "Together these used 4.4 vCPU-minutes."]}}